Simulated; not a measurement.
{"formula": "K2Ag2MgCl6", "space_group": "R-3m", "property": "refractive index and optical absorption", "method": {"name": "r²SCAN+rVV10 by independent particles, moved to HSE06's gap, without excitons, local fields, phonons or spin–orbit coupling", "program": "dft", "known_error": "In our tests on 54 crystals with direct gaps over 1.2 eV, it missed the refractive index measured below the gap by 3% on average, while Abbe numbers were about a quarter too high, and absorption near the edge was often only half the measured."}, "notes": ["The onsets rest on HSE06's gap, which is too narrow in such halides, and leave out excitons, which lower a real edge and so take back part of that error. In our tests on five, that gap lay from 1.5 eV under the measured edge of absorption to 0.3 above it.", "The remaining notes are on the crystal's structure and ground state.", "r²SCAN+rVV10 puts Cu's and Ag's filled d levels too high, so such a compound's gap is typically 1 to 2 eV too narrow, and can close."], "caution": "Some of these results are doubtful; see the notes after them.", "structure": {"cell": {"a": 7.61, "c": 18.102}, "sites": [["K", "6c", 0, 0, 0.2238], ["Ag", "6c", 0, 0, 0.4208], ["Mg", "3a", 0, 0, 0], ["Cl", "18h", 0.1476, 0.8524, 0.0853]], "relaxed_in": "r²SCAN+rVV10", "starting_structure": "a calculated one from the Alexandria database"}, "values": {"refractive_index_at_long_wavelengths": 1.7, "electronic_permittivity": 2.9, "refractive_index_at_589_nm": 1.73, "refractive_index_at_589_nm_by_polarisation": {"across c": 1.75, "along c": 1.69}, "birefringence_at_long_wavelengths": 0.057, "birefringence_at_589_nm": 0.066, "abbe_number": 32, "onset_of_direct_absorption_at_1_per_μm_eV": 4.17, "onset_above_band_gap_eV": 0.06, "onset_of_direct_absorption_at_10_per_μm_eV": 5.27, "direct_absorption_at_589_nm_per_μm": 0, "efficiency_of_an_ideal_solar_cell_0.5_μm_thick_by_direct_absorption_percent": 0.0}, "ground_state": {"method": "r²SCAN+rVV10", "program": "dft", "energy_above_hull_meV_per_atom": 125, "magnetic_order": "none"}, "notes_on_the_results": {"notes": ["Every transition is moved up by 0.92 eV, which makes the least direct gap 4.11 eV, as in HSE06. That is also its band gap.", "The transition across r²SCAN+rVV10's least direct gap, at Γ, is forbidden or nearly so: its Kane energy 2|p|²/m is under 0.01 eV. The first transition at that point whose mean Kane energy is 1 eV or more lies 0.04 eV higher.", "Some polarisation reaches 1 per μm at 4.16 eV, and at 5.17 eV all of them do, a spread of 1.01 eV. By axis, it is first reached at 4.16 eV across c and 5.17 eV along c.", "Up to 11 eV, the mean ε₂, smoothed by 0.1 eV, has peaks of 1.1 at 6.0 eV and 3.6 at 10.3 eV.", "Spin–orbit coupling, which is left out, narrows the band gap by 0.07 eV, and may move the onsets by as much."]}, "run_times": {"this_property": ["HSE06 single point with band energies (11 atoms, 16 k-points, bands at 2 k-points): 15 s on 16 vCPUs (Intel Xeon).", "r²SCAN+rVV10 single point with independent-particle optics (11 atoms, 4×4×4 k-mesh, 109 bands, k·p interpolation between the k-points): 44 s on 4 vCPUs (Intel Xeon).", "r²SCAN+rVV10 single point with independent-particle optics (11 atoms, 4×4×4 k-mesh, 1 k-point for the optics, 24 empty bands): 25 s on 4 vCPUs (Intel Xeon).", "Together these used 8.6 vCPU-minutes."]}}